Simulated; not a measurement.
{"formula": "Mo2SeS3", "space_group": "P3m1", "property": "Pockels effect", "method": {"name": "r²SCAN perturbation theory for χ⁽²⁾, the Raman tensors and the Born charges, and r²SCAN+rVV10 finite displacements for the vibrations at Γ, in a clamped cell at 0 K and at low optical frequency", "program": "The DFT code, with our own scripts for combining those by Veithen, Gonze and Ghosez's formula", "known_error": "In our tests on three crystals whose gaps in r²SCAN are under 1.5 eV, CdSe's r was 0.9 times the measured one, GaAs's 1.4 times, and CuCl's had the wrong sign."}, "notes": ["r is in Voigt's notation, with x along a and z along c. Symmetry gives the entries that aren't listed, and all change sign in the inverted crystal.", "Each largest value is over all polarisations of the light and directions of the field. The field's sense, which isn't given, is the one that makes r positive, and its parts' signs follow that.", "A field E changes the refractive index n by −n³rE/2."], "caution": "The crystal's structure or ground state is in some doubt; see the notes after the results.", "structure": {"cell": {"a": 3.205, "c": 12.595}, "sites": [["Mo", "1a", 0, 0, 0], ["Mo", "1b", "1/3", "2/3", 0.4899], ["Se", "1a", 0, 0, 0.6252], ["S", "1a", 0, 0, 0.3682], ["S", "1b", "1/3", "2/3", 0.1228], ["S", "1b", "1/3", "2/3", 0.8773]], "relaxed_in": "r²SCAN+rVV10", "starting_structure": "a calculated one from the Materials Project"}, "values": {"largest_r_pm_per_V": 2.75, "largest_n3r_pm_per_V": 41.1, "largest_n3r_over_the_permittivity_along_the_field_pm_per_V": 6.74, "of_the_largest_r": {"light_polarised": "along c", "field": "along c", "electrons_part_pm_per_V": 2.54, "ions_part_pm_per_V": 0.21, "clamped_permittivity_along_the_field": 6.1, "vibrations_that_give_most": [{"frequency_cm-1": 296, "part_pm_per_V": 0.18, "kinetic_energy": "60% on Se, 21% on Mo and 19% on S"}, {"frequency_cm-1": 411, "part_pm_per_V": 0.08, "kinetic_energy": "100% on S"}, {"frequency_cm-1": 447, "part_pm_per_V": -0.07, "kinetic_energy": "66% on S and 33% on Mo"}]}, "r_pm_per_V": {"r33": -2.75, "r51": -0.16, "r22": 0.1, "r13": -0.08}, "electrons_parts_pm_per_V": {"r33": -2.54, "r51": -0.14, "r22": 0.11, "r13": -0.06}, "ions_parts_pm_per_V": {"r33": -0.21, "r51": -0.02, "r22": 0.0, "r13": -0.03}, "refractive_indices_for_light_polarised": {"across c": 3.891, "along c": 2.462}}, "ground_state": {"method": "r²SCAN+rVV10", "program": "dft", "energy_above_hull_meV_per_atom": 7, "magnetic_order": "none"}, "notes_on_the_results": {"notes": ["The electrons' response keeps r²SCAN's own gap, which is about 1.1 eV on its k-mesh, though a mesh can miss the band edges. The cell is clamped, as above its acoustic resonances, so the part that a piezoelectric strain adds is left out.", "The product n³r is largest for about the same light and field as r.", "The ratio of n³r to the clamped permittivity along the field is largest for about the same light and field as r.", "The remaining notes are on the crystal's structure and ground state.", "An estimate puts this formula's other structure higher. It rests on a stored DFT result in the DFT code's r²SCAN, shifted by a fit to the scale of the DFT code's r²SCAN+rVV10. Only the shift depends on a structure that a learned potential relaxed.", "At its size, the gap in r²SCAN+rVV10 is typically 20 to 40% too narrow, by our tests, and can be under half the real one."]}, "run_times": {"this_property": ["r²SCAN DFPT Raman tensors and χ⁽²⁾ with their ground state (6 atoms, 98 k-points, 432-point k-mesh for the density and further k-points of its own for the field's response): 51 s on 16 vCPUs (AMD EPYC).", "r²SCAN+rVV10 finite-difference Γ-point phonons with their ground state (6 atoms, 225 k-points): 95 s on 4 vCPUs (Intel Xeon Platinum 8488C).", "r²SCAN DFPT permittivity and Born charges with their ground state (6 atoms, 225 k-points, further k-points of its own for the field's response): 22 s on 4 vCPUs (AMD EPYC 9R45).", "Together these used 21 vCPU-minutes."]}}